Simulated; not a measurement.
{"formula": "Rb2NaRh3F12", "space_group": "R-3m", "property": "band gap", "method": {"name": "HSE06, without phonons or spin–orbit coupling, but for the values that name the coupling", "program": "dft", "known_error": "In our tests on 13 compounds of Ru, Rh or Os without moments, to which it gave under 2.3 eV, HSE06's gap was always wider than the measured one, by 0.35 eV on average."}, "notes": ["If this gap lies between the filled and the empty d levels of Rh, excitations within that shell can absorb light far below it.", "The change that spin–orbit coupling makes to the gap is from HSE06 made self-consistent with it.", "Coordinates of k are in the reciprocal axes of the conventional cell."], "values": {"band_gap_eV": 3.39, "gap_type": "direct", "valence_top_at": "zone-boundary point k = (0, 0, 1.5)", "conduction_bottom_at": "zone-boundary point k = (0, 0, 1.5)", "least_direct_gap_eV": 3.39, "band_gap_with_spin_orbit_eV": 3.23, "least_direct_gap_with_spin_orbit_eV": 3.23}, "structure": {"cell": {"a": 7.334, "c": 18.503}, "sites": [["Rb", "6c", 0, 0, 0.3686], ["Na", "3a", 0, 0, 0], ["Rh", "9d", 0.5, 0, 0.5], ["F", "18h", 0.1383, 0.8617, 0.1816], ["F", "18h", 0.153, 0.847, 0.9389]], "relaxed_in": "r²SCAN", "starting_structure": "a calculated one from the Alexandria database"}, "ground_state": {"method": "r²SCAN", "program": "dft", "energy_above_hull_meV_per_atom": 31, "band_gap_eV": 1.57, "magnetic_order": "none"}, "notes_on_the_results": {"notes": ["The conduction bands are as low at Γ, to within 0.01 eV."]}, "run_times": {"this_property": ["HSE06 single point with band energies (18 atoms, 3×3×3 k-mesh, bands at 3 k-points): 28 s on 16 vCPUs (Intel Xeon).", "r²SCAN+SOC single point with band energies (18 atoms, 3×3×3 k-mesh, with a search for the band edges over many further k-points): 9 s on 16 vCPUs (Intel Xeon).", "HSE06+SOC single point with band energies (18 atoms, 3×3×3 k-mesh, bands at 1 k-point): 2.0 min on 32 vCPUs (Intel Xeon).", "Together these used 73 vCPU-minutes."]}}